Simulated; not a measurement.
{"formula": "C3H3InO6", "space_group": "P6_3", "property": "point defect", "of": {"defect": "Sn on In's site"}, "method": {"name": "HSE06 supercell at one k-point, with the atoms held where r²SCAN+rVV10 left them after a search in PBEsol, and corrected for its size", "program": "VASP 6.6.1, with our DFT code for the band gap and the permittivities, and pydefect 0.10.1 for the correction"}, "notes": ["Charges from +1 to −1 were calculated, in a supercell of 156 atoms whose images lie 12.5 Å apart. There, at one mean-value k-point, away from Γ, VASP relaxed twelve defect structures with PBEsol, and then, with r²SCAN+rVV10, the best at each charge that the defect held. A relaxation stops, often at its first step in the second functional, once it is predicted to gain under 4 meV more in the first or 8 meV in the second, and that gain is counted. One that runs out of steps may have up to 50 meV left. The size correction (after Kumagai and Oba) uses a static permittivity of 4.6 to 5.0 by axis.", "Only the nearest neighbours are listed, so longer bonds may be left out.", "The remaining notes are on the crystal's structure and ground state.", "The gap in r²SCAN+rVV10 is typically 20 to 30% too narrow, by our tests."], "caution": "Some of these results are doubtful; see the notes after them.", "structure": {"cell": {"a": 12.521, "c": 6.734}, "sites": [["In", "6c", 0.0199, 0.3458, 0], ["H", "6c", -0.0148, 0.1419, 0.6744], ["H", "6c", 0.2039, 0.6971, 0.788], ["H", "6c", 0.2197, 0.5382, 0.268], ["C", "6c", 0.0802, 0.2182, 0.6601], ["C", "6c", 0.1251, 0.6066, 0.8239], ["C", "6c", 0.2243, 0.7639, 0.2827], ["O", "6c", 0.0196, 0.5775, 0.7601], ["O", "6c", 0.0477, 0.8485, 0.5531], ["O", "6c", 0.1124, 0.3187, 0.7478], ["O", "6c", 0.1469, 0.5374, 0.9313], ["O", "6c", 0.1555, 0.6815, 0.4043], ["O", "6c", 0.1736, 0.3647, 0.1812]], "relaxed_in": "r²SCAN+rVV10", "starting_structure": "a measured one from the Crystallography Open Database"}, "values": {"host_band_gap_eV": 6.8, "stable_charges": [1, -1], "transition_levels": [{"charges": "+1/-1", "above_valence_band_eV": 3.85, "below_conduction_band_eV": 2.96}]}, "ground_state": {"method": "r²SCAN+rVV10", "program": "our DFT code", "energy_above_hull_meV_per_atom": 130, "magnetic_order": "none"}, "notes_on_the_results": {"notes": ["VASP then ran HSE06 on three of the defect's structures and on the perfect cell, with the atoms held. Those are the states that were stable in r²SCAN or might become so, and the hybrid hasn't tested any other charge. The valence-band top is the perfect cell's highest level, moved by r²SCAN's step from its k-point to the true top, and the gap of 6.8 eV is HSE06's by our DFT code.", "As the Fermi level rises through the gap, the defect's charge goes from +1 to −1. (+1/−1) lies 3.85 eV above the valence-band top and 2.96 eV below the conduction-band bottom. It takes more than one electron at once (negative U), and there the charge 0 lies 0.24 eV higher.", "Counting from the valence-band top, the study from r²SCAN+rVV10's energies, in the same gap, has (+1/−1) at 3.78 eV.", "At a charge of +1, it has 6 O at 2.08 Å, where In had 6 O at 2.15 to 2.19 Å. At a charge of −1, it has 5 O at 2.24 to 2.51 Å, where In had 6 O at 2.15 to 2.19 Å (of which 1 O is now 2.94 Å away), and lies 0.3 Å off the site, and one O atom has moved 1.0 Å away from the defect's site.", "HSE06 often makes so wide a gap too narrow, by a few tenths of an eV or, in the widest, by over 2 eV, so levels may lie further from one edge or both than is given, and one just inside the true gap may be missed."], "on_the_method": {"known_error": "Twenty donors' levels were 0.13 eV from measured ones on average, but the eight deeper than 0.1 eV were 0.3 off and the worst 1.2."}}, "run_times": {"this_property": ["Our DFT code, r²SCAN single point, 2 runs (78 atoms): 17 s (16 k-points) and 25 s (54 k-points) on 16 vCPUs.", "Our DFT code, r²SCAN single point with band energies, 3 runs (78 atoms): from 13 s (16 k-points, bands at 3 k-points) to 29 s (16 k-points, bands at 28 k-points) on 16 vCPUs (AMD EPYC), summing to 61 s.", "Our DFT code, HSE06 single point (78 atoms, 12 k-points): 3.9 min on 32 vCPUs (Intel Xeon).", "Our DFT code, r²SCAN DFPT Γ-point phonons, permittivity and Born charges with their ground state (78 atoms, 16 k-points, further k-points of its own for the field's response): 7.1 min on 16 vCPUs (AMD EPYC).", "pydefect, finite-size charge corrections, 13 runs: 2 to 3 s each on 4 vCPUs, summing to 31 s.", "Its runs, timed or not, include those on the perfect crystal, and the semilocal search for the defect's structures."]}}